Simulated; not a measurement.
{"formula": "Ti3Rh2Pt2", "space_group": "C2/m", "property": "relaxed structure and formation energy", "method": {"name": "r²SCAN", "program": "dft", "known_error": "On alloys and other crystals with few anions or none in our tests, it missed measured formation enthalpies by 0.05 eV per atom and volumes by 1.5% on average. Its competing phases and elements may have used any of our builds. Put on one zero, their energies agreed within 0.13 meV per atom in nine of ten, but about one magnetic run in fifty ended in another state."}, "notes": ["A learned potential took the relaxation's first steps, and DFT finished it. No distortion of lower symmetry was looked for, except any that an order of spins or orbitals brings, so the crystal may be unstable against one.", "The values with spin–orbit coupling rest on a further run, with no atom moved. All the others leave it out.", "The hull is built from a list of measured and predicted phases of these elements, in the same method. Most of those were relaxed by a learned potential and then loosely by DFT, which in a few left the potential's cell as it was.", "In our tests the cohesive energies of 22 transition metals missed by 0.4 eV per atom on average, and a compound carries its elements' errors in proportion.", "The states at the Fermi level are averaged over about 0.1 eV.", "A label such as Ti1 counts that element's sites, in the structure's order.", "The formation energy is relative to ω-Ti (lower in r²SCAN than its usual form), fcc Rh and fcc Pt.", "Our list of phases has no other structure of this formula, so none was compared."], "structure": {"cell": {"a": 8.535, "b": 3.892, "c": 6.542, "beta": 104.2}, "sites": [["Ti", "2a", 0, 0, 0], ["Ti", "4i", 0.401, 0, 0.2917], ["Rh", "4i", 0.3038, 0, 0.8757], ["Pt", "4i", 0.1306, 0, 0.4132]], "relaxed_in": "r²SCAN", "before_relaxation": {"source": "a calculated one from the Alexandria database", "space_group": "C2/m", "cell": {"a": 8.576, "b": 3.926, "c": 6.562, "beta": 103.96}, "sites": [["Ti", "2a", 0, 0, 0], ["Ti", "4i", 0.4025, 0, 0.2924], ["Rh", "4i", 0.3028, 0, 0.8744], ["Pt", "4i", 0.1314, 0, 0.4143]]}}, "values": {"formation_energy_eV_per_atom": -0.896, "energy_above_hull_meV_per_atom": 34, "cohesive_energy_eV_per_atom": 6.08, "band_gap_eV": 0.0, "states_at_fermi_level_per_eV_per_atom": 0.72, "unenhanced_sommerfeld_coefficient_mJ_per_K2_per_mol_of_atoms": 1.71, "density_g_per_cm3": 11.66, "volume_Å3_per_atom": 15.05, "magnetic_order": "none", "formation_energy_with_spin_orbit_eV_per_atom": -0.89, "band_gap_with_spin_orbit_eV": 0.0, "states_at_fermi_level_with_spin_orbit_per_eV_per_atom": 0.7, "dimensions_of_bonding": 3, "is_polar": false, "nearest_neighbours_Å": {"Ti–Rh": 2.57, "Ti–Pt": 2.62}, "neighbours": {"Ti1": "6 Rh (4 at 2.57 and 2 at 2.90 Å), 2 Pt at 2.66 Å and 4 Ti at 2.99 Å [cuboctahedron]", "Ti2": "5 Pt (1 at 2.62, 2 at 2.74 and 2 at 2.80 Å), 4 Rh (1 at 2.64, 2 at 2.67 and 1 at 2.98 Å) and 3 Ti (1 at 2.83 and 2 at 2.99 Å) [cuboctahedron]", "Rh": "7 Ti at 2.57 to 2.98 Å, 2 Rh at 2.83 Å and 3 Pt (2 at 2.86 and 1 at 3.02 Å)", "Pt": "6 Ti at 2.62 to 2.80 Å, 3 Pt (1 at 2.74 and 2 at 2.84 Å) and 3 Rh (2 at 2.86 and 1 at 3.02 Å) [cuboctahedron]"}, "lowest_mixture_of_other_formulas": [{"formula": "Ti3Rh5", "space_group": "Pbam", "share_of_atoms": 0.457, "formation_energy_eV_per_atom": -0.838, "structure_is_from": "the Materials Project"}, {"formula": "TiPt", "space_group": "P2_1/m", "share_of_atoms": 0.429, "formation_energy_eV_per_atom": -1.005, "structure_is_by_analogy": true}, {"formula": "Ti3Pt5", "space_group": "Ibam", "share_of_atoms": 0.114, "formation_energy_eV_per_atom": -1.021, "structure_is_from": "the Materials Project"}], "energy_above_that_mixture_meV_per_atom": 34}, "notes_on_the_results": {"notes": ["No lower state came from starting with parallel or opposed spins."]}, "run_times": {"relaxation_and_ground_state": ["The learned potential PET-MAD, first guess at the structure, which DFT may not use (7 atoms): 16 s on 4 vCPUs (AMD EPYC).", "r²SCAN single point, 9 runs (7 atoms): from 10 s (300 k-points, light settings) to 25 s (300 k-points, spin-polarised, light settings) on 4 vCPUs (AMD EPYC), summing to 2.6 min.", "r²SCAN single point, 4 runs (14 atoms, spin-polarised, light settings): from 13 s (192 k-points) to 15 s (150 k-points) on 16 vCPUs (AMD EPYC), summing to 57 s.", "r²SCAN relaxation (7 atoms, 405 k-points, 7 steps): 13 s on 16 vCPUs (AMD EPYC).", "r²SCAN single point with band energies (7 atoms, 400 k-points, bands at 516 k-points): 14 s on 16 vCPUs (AMD EPYC).", "r²SCAN single point with density of states (7 atoms, 192 k-points, 1,536-point k-mesh for the density of states): 8 s on 16 vCPUs (AMD EPYC).", "r²SCAN+SOC single point with density of states (7 atoms, 192 k-points, 1,536-point k-mesh for the density of states): 26 s on 16 vCPUs (AMD EPYC).", "Together these used 43 vCPU-minutes."]}}